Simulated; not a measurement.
{"formula": "Cu13Ge3WS16", "space_group": "P-43n", "property": "phonon spectrum", "method": {"name": "harmonic phonons by finite displacements in r²SCAN", "program": "The DFT code for the forces and phonopy 4.13 for the interpolation, with our own scripts for the force constants and sums", "known_error": "In our tests on crystals that r²SCAN makes metals without moments, the entropy at 298 K was typically 2% from the measured one and at worst 13% too low (13 crystals), the highest optical frequency at Γ, without any longitudinal shift, typically 4% and at worst 14% (14), and the zone's boundary wasn't tested."}, "notes": ["The force constants are from frozen waves at 4 distinct wavevectors, on a superlattice that is at least 21 Å across.", "The electrons are smeared by 0.15 eV, which weakens any anomaly that comes from the Fermi surface.", "The sums over the modes are given whether or not the crystal survives to each temperature, and leave out anharmonicity, thermal expansion and the electrons' part.", "The k-points can move a metal's low modes far: in our tests a denser mesh raised one by half in one metal, and made a large imaginary one real in another.", "An instability that the Fermi surface causes between the calculated wavevectors could be missed, as could a weak one to a uniform strain.", "The Debye temperature is that of a Debye spectrum with the same mean frequency, and can lie far from the usual one, which rests on the sound waves.", "The dispersion's lines are in the reciprocal axes of the conventional cell, and run from Γ up to the wave that doubles the primitive cell. A point with * is interpolated, which is least sure for the lowest branches, and can make a real mode imaginary. Only the lowest and the highest modes are listed, and … stands for the rest.", "The values leave out spin–orbit coupling."], "values": {"has_imaginary_modes": false, "highest_frequency_cm-1": 434, "optical_frequencies_at_gamma_cm-1": [64, 64, 64, 66, 66, 66, 67, 67, 67, 67, 67, 67, 70, 70, 70, 73, 73, 73, 73, 75, 75, 75, 76, 78, 78, 78, 78, 78, 78, 80, 80, 80, 83, 87, 87, 88, 88, 88, 96, 96, 96, 98, 98, 98, 104, 104, 104, 105, 105, 105, 107, 107, 107, 108, 108, 111, 111, 114, 114, 114, 114, 114, 121, 121, 121, 121, 121, 121, 135, 141, 141, 141, 144, 144, 149, 149, 149, 150, 150, 150, 150, 165, 165, 166, 166, 166, 166, 166, 166, 174, 177, 177, 177, 180, 180, 180, 182, 182, 182, 221, 221, 221, 221, 221, 221, 244, 244, 244, 245, 245, 245, 247, 247, 247, 247, 273, 273, 274, 274, 274, 275, 275, 275, 278, 278, 278, 281, 287, 287, 287, 290, 290, 290, 292, 292, 292, 293, 293, 293, 294, 296, 296, 296, 297, 297, 297, 298, 298, 298, 299, 299, 305, 305, 305, 309, 309, 309, 315, 320, 320, 320, 326, 326, 338, 339, 339, 341, 341, 341, 365, 368, 368, 369, 369, 369, 371, 371, 371, 372, 372, 372, 372, 372, 372, 374, 374, 374, 424, 424, 424, 424, 424, 424, 433, 434], "frequencies_at_zone_boundary_cm-1": {"M": [41, 42, 48, 48, 60, 61, 61, 62, 66, 68, 68, 68, 70, 70, 70, 73, 73, 73, 73, 74, 74, 76, 76, 76, 77, 77, 77, 78, 80, 80, 81, 84, 85, 85, 86, 86, 86, 86, 88, 88, 89, 94, 95, 95, 95, 98, 98, 99, 99, 99, 100, 102, 102, 103, 104, 106, 107, 110, 110, 110, 111, 111, 113, 116, 121, 121, 121, 121, 122, 122, 125, 125, 125, 130, 141, 143, 148, 148, 148, 149, 149, 149, 152, 158, 163, 167, 167, 169, 172, 172, 172, 173, 174, 174, 174, 176, 177, 177, 178, 179, 179, 181, 221, 221, 221, 221, 221, 221, 244, 244, 244, 244, 244, 244, 247, 247, 247, 247, 273, 275, 275, 275, 276, 276, 277, 279, 279, 279, 281, 281, 282, 282, 283, 284, 289, 290, 290, 292, 292, 292, 293, 294, 294, 295, 296, 297, 297, 298, 298, 298, 301, 301, 303, 303, 303, 305, 305, 307, 307, 307, 320, 322, 322, 323, 323, 324, 337, 337, 338, 338, 340, 343, 365, 368, 369, 369, 369, 369, 369, 370, 370, 371, 372, 372, 373, 373, 373, 373, 373, 374, 424, 424, 424, 424, 424, 424, 433, 433], "X": [45, 45, 45, 45, 62, 62, 67, 67, 67, 67, 67, 67, 68, 68, 69, 69, 72, 72, 74, 74, 76, 76, 76, 76, 77, 77, 79, 79, 82, 82, 84, 84, 84, 84, 85, 85, 85, 85, 87, 87, 90, 90, 91, 91, 94, 94, 94, 94, 99, 99, 101, 101, 105, 105, 105, 105, 110, 110, 111, 111, 112, 112, 114, 114, 120, 120, 121, 121, 122, 122, 122, 122, 140, 140, 146, 146, 147, 147, 148, 148, 149, 149, 151, 151, 159, 159, 169, 169, 170, 170, 172, 172, 175, 175, 177, 177, 178, 178, 179, 179, 181, 181, 221, 221, 221, 221, 221, 221, 244, 244, 244, 244, 244, 244, 247, 247, 247, 247, 273, 273, 275, 275, 276, 276, 276, 276, 279, 279, 281, 281, 282, 282, 288, 288, 289, 289, 290, 290, 294, 294, 295, 295, 295, 295, 296, 296, 296, 296, 296, 296, 300, 300, 302, 302, 304, 304, 307, 307, 309, 309, 319, 319, 322, 322, 325, 325, 337, 337, 340, 340, 341, 341, 366, 366, 368, 368, 369, 369, 371, 371, 372, 372, 372, 372, 372, 372, 373, 373, 374, 374, 424, 424, 424, 424, 424, 424, 434, 434], "R": [52, 52, 52, 52, 52, 52, 54, 54, 54, 54, 54, 54, 61, 61, 61, 61, 73, 73, 74, 74, 74, 74, 74, 74, 81, 81, 81, 81, 81, 81, 86, 86, 86, 86, 86, 86, 92, 92, 92, 92, 92, 92, 92, 92, 97, 97, 97, 97, 104, 104, 104, 104, 104, 104, 110, 110, 110, 110, 110, 110, 118, 118, 118, 118, 118, 118, 122, 122, 122, 122, 132, 132, 132, 132, 132, 132, 140, 140, 152, 152, 152, 152, 152, 152, 167, 167, 172, 172, 172, 172, 172, 172, 176, 176, 176, 176, 176, 176, 177, 177, 177, 177, 221, 221, 221, 221, 221, 221, 244, 244, 244, 244, 244, 244, 247, 247, 247, 247, 276, 276, 276, 276, 276, 276, 280, 280, 280, 280, 281, 281, 281, 281, 281, 281, 284, 284, 293, 293, 293, 293, 293, 293, 297, 297, 297, 297, 297, 297, 297, 297, 302, 302, 302, 302, 305, 305, 305, 305, 305, 305, 322, 322, 322, 322, 322, 322, 339, 339, 339, 339, 339, 339, 368, 368, 368, 368, 368, 368, 372, 372, 372, 372, 372, 372, 372, 372, 372, 372, 374, 374, 424, 424, 424, 424, 424, 424, 433, 433]}, "dispersion_cm-1": {"(ζ, 0, 0)": {"ζ = 0": [0, 0, 0, 64, 64, 64, 66, 66, 66, 67, 67, 67, 67, 67, 67, 70, 70, 70, 73, 73, 73, 73, 75, 75, 75, 76, 78, 78, 78, 78, 78, 78, 80, 80, 80, 83, 87, 87, 88, 88, 88, "…", 373, 373, 373, 424, 424, 424, 424, 424, 424, 433, 434], "ζ = 1/4*": [24, 24, 37, 60, 60, 65, 65, 65, 67, 67, 67, 67, 67, 69, 70, 70, 72, 72, 72, 72, 74, 74, 75, "…", 373, 424, 424, 424, 424, 424, 424, 433, 434], "ζ = 1/2": [45, 45, 45, 45, 62, 62, 67, 67, 67, 67, 67, 67, 68, 68, 69, 69, 72, 72, 74, 74, 76, 76, 76, 76, 77, 77, 79, 79, 82, 82, 84, 84, "…", 372, 372, 373, 373, 374, 374, 424, 424, 424, 424, 424, 424, 433, 433]}, "(ζ, ζ, 0)": {"ζ = 0": [0, 0, 0, 64, 64, 64, 66, 66, 66, 67, 67, 67, 67, 67, 67, 70, 70, 70, 73, 73, 73, 73, 75, 75, 75, 76, 78, 78, 78, 78, 78, 78, 80, 80, 80, 83, 87, 87, 88, 88, 88, "…", 373, 373, 373, 424, 424, 424, 424, 424, 424, 433, 434], "ζ = 1/4*": [23, 34, 54, 56, 60, 60, 63, 64, 65, 67, 68, 68, 69, 69, 70, "…", 374, 424, 424, 424, 424, 424, 424, 433, 434], "ζ = 1/2": [41, 42, 48, 48, 60, 61, 61, 62, 66, 68, 68, 68, 70, 70, 70, 73, 73, 73, 73, 74, 74, "…", 373, 373, 374, 424, 424, 424, 424, 424, 424, 433, 433]}, "(ζ, ζ, ζ)": {"ζ = 0": [0, 0, 0, 64, 64, 64, 66, 66, 66, 67, 67, 67, 67, 67, 67, 70, 70, 70, 73, 73, 73, 73, 75, 75, 75, 76, 78, 78, 78, 78, 78, 78, 80, 80, 80, 83, 87, 87, 88, 88, 88, "…", 373, 373, 373, 424, 424, 424, 424, 424, 424, 433, 434], "ζ = 1/4*": [32, 32, 57, 59, 59, 61, 61, 61, 62, 64, 64, 64, 68, 68, 69, 71, 72, 73, 73, 74, 74, 76, 76, 76, 76, "…", 424, 424, 424, 424, 424, 424, 433, 434], "ζ = 1/2": [52, 52, 52, 52, 52, 52, 54, 54, 54, 54, 54, 54, 61, 61, 61, 61, 73, 73, 74, 74, 74, 74, 74, 74, 81, 81, 81, 81, 81, 81, 86, 86, 86, 86, 86, 86, 92, 92, 92, 92, 92, 92, 92, 92, 97, 97, 97, 97, 104, 104, 104, 104, 104, 104, 110, 110, 110, 110, 110, 110, 118, 118, 118, 118, 118, 118, 122, 122, 122, 122, 132, 132, 132, 132, 132, 132, "…", 372, 372, 372, 372, 372, 372, 372, 372, 372, 372, 374, 374, 424, 424, 424, 424, 424, 424, 433, 433]}}, "density_of_states": {"bin_width_cm-1": 25, "percent_of_modes": [0, 1, 9, 14, 11, 5, 6, 4, 3, 5, 1, 15, 7, 3, 9, 0, 3, 1]}, "mean_frequency_cm-1": 208, "mean_frequency_by_element_cm-1": {"Cu": 126, "Ge": 200, "W": 160, "S": 279}, "debye_temperature_of_the_mean_frequency_K": 399, "widest_gap_cm-1": 50, "branch_groups": [{"branches": 102, "range_cm-1": [0, 182], "kinetic_energy_percent": {"Cu": 68, "S": 15, "Ge": 12}}, {"branches": 6, "range_cm-1": [221, 221], "kinetic_energy_percent": {"S": 83, "Cu": 17}}, {"branches": 10, "range_cm-1": [244, 247], "kinetic_energy_percent": {"S": 87, "Cu": 12}}, {"branches": 42, "range_cm-1": [273, 309], "kinetic_energy_percent": {"S": 85, "Cu": 14}}, {"branches": 6, "range_cm-1": [315, 326], "kinetic_energy_percent": {"S": 89}}, {"branches": 6, "range_cm-1": [337, 343], "kinetic_energy_percent": {"S": 98}}, {"branches": 18, "range_cm-1": [365, 374], "kinetic_energy_percent": {"S": 74, "Ge": 26}}, {"branches": 6, "range_cm-1": [424, 424], "kinetic_energy_percent": {"S": 85, "W": 14}}, {"branches": 2, "range_cm-1": [433, 434], "kinetic_energy_percent": {"S": 99}}], "zero_point_energy_meV_per_atom": 38.7, "vibrational_free_energy_meV_per_atom": {"50 K": 38, "100 K": 35, "200 K": 18, "298 K": -9, "600 K": -133, "1000 K": -356}, "vibrational_entropy_J_per_K_mol_atoms": {"50 K": 3.4, "100 K": 10.1, "200 K": 21.9, "298 K": 30.5, "600 K": 47.0, "1000 K": 59.5}, "isochoric_heat_capacity_J_per_K_mol_atoms": {"50 K": 6.5, "100 K": 13.3, "200 K": 20.2, "298 K": 22.5, "600 K": 24.3, "1000 K": 24.7}, "isochoric_specific_heat_at_298_K_J_per_g_K": 0.427, "mean_on_site_force_constant_N_per_m": {"Cu": 76, "Ge": 224, "W": 417, "S": 164}, "rms_displacement_along_one_axis_at_298_K_Å": {"Cu": 0.116, "Ge": 0.085, "W": 0.071, "S": 0.091}, "rms_displacement_along_one_axis_at_0_K_Å": {"Cu": 0.051, "Ge": 0.04, "W": 0.029, "S": 0.049}}, "structure": {"cell": {"a": 10.561}, "sites": [["Cu", "6c", 0.25, 0.5, 0], ["Cu", "8e", 0.2451, 0.2451, 0.2451], ["Cu", "12f", 0.2589, 0, 0], ["Ge", "6d", 0.25, 0, 0.5], ["W", "2a", 0, 0, 0], ["S", "8e", 0.3762, 0.3762, 0.3762], ["S", "24i", 0.1213, 0.3737, 0.6286]], "relaxed_in": "r²SCAN", "starting_structure": "a measured one from the Crystallography Open Database"}, "ground_state": {"method": "r²SCAN", "program": "dft", "energy_above_hull_meV_per_atom": 3, "magnetic_order": "none"}, "notes_on_the_results": {"notes": ["The zone's boundary is listed only where a wave doubles the cell. The softest mode there has 54% of its kinetic energy on Cu, 24% on S and 15% on W.", "The remaining notes are on the crystal's structure and ground state.", "The ground state's Fermi level lies less than 0.1 eV below a gap of about 1.0 eV, with 2 holes between them for every 66 atoms."]}, "run_times": {"this_property": ["r²SCAN single point, 80 runs: from 33 s (66 atoms, 32 k-points) to 4.2 min (132 atoms, 16 k-points) on 16 vCPUs, summing to 3.6 h.", "phonopy, phonon spectrum and thermal properties from given force constants (66 atoms): 3 s on 4 vCPUs (AMD EPYC).", "phonopy, phonon density of states from given force constants (66 atoms): 3 s on 4 vCPUs (AMD EPYC).", "phonopy, phonon dispersion from given force constants (66 atoms): 3 s on 4 vCPUs (AMD EPYC).", "Together these used 57 vCPU-hours."]}}